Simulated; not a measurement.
{"formula": "Sc5Sb2", "space_group": "Cmcm", "property": "a calculation that gave no result", "of": {"calculation": "the spins' linear response", "settings": {"transition": "Curie", "functional": "r2SCAN"}}, "method": {"name": "the spins' linear response, for the crystal as relaxed in r²SCAN", "program": "dft"}, "caution": "The crystal's structure or ground state is in some doubt; see the notes after the results.", "structure": {"cell": {"a": 4.254, "b": 36.491, "c": 4.233}, "sites": [["Sc", "4c", 0, 0.0343, 0.25], ["Sc", "4c", 0, 0.2499, 0.25], ["Sc", "4c", 0, 0.4645, 0.25], ["Sc", "4c", 0, 0.6099, 0.25], ["Sc", "4c", 0, 0.8238, 0.25], ["Sb", "4c", 0, 0.6901, 0.25], ["Sb", "4c", 0, 0.9046, 0.25]], "relaxed_in": "r²SCAN", "starting_structure": "a calculated one from the Alexandria database"}, "ground_state": {"method": "r²SCAN", "program": "dft", "energy_above_hull_meV_per_atom": 22, "magnetic_order": "ferrimagnetic", "kind_of_order_is_decided_in_this_method": false}, "notes_on_the_results": {"notes": ["The calculation in r²SCAN gave no ordering temperature. The response couldn't be completed, as happens where a moment dies on the finer mesh or the state is unstable, so there are no values.", "The remaining notes are on the crystal's structure and ground state.", "The magnetic order is undecided, since the lowest states are too close to rank with confidence. DFT often gives a metal weak moments that the real one lacks, so this one's may not be real."]}, "run_times": {"this_calculation": ["r²SCAN single point (14 atoms, 63 k-points, spin-polarised, light settings): 29 s on 4 vCPUs (AMD EPYC).", "r²SCAN single point with exchange couplings, stopped by an error (14 atoms, 324 k-points, spin-polarised): 17 min on 16 vCPUs (Intel Xeon).", "Together these used 4.6 vCPU-hours."]}}